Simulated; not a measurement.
{"formula": "CuCd2(PO4)2", "space_group": "P-1", "property": "surface energy and band edges", "of": {"face": "(1 0 0)", "termination": "half a plane of Cu, with O at 0.92 Å beneath it as cut"}, "method": {"name": "r²SCAN on a slab, with HSE06 for the band edges that are marked so", "program": "dft", "known_error": "Magnets with a gap are untested, and on ten faces of other crystals ionisation energies were on average 0.8 eV too low in r²SCAN and 0.4 eV off in HSE06, and up to 1.7 and 1.1 too low."}, "notes": ["The slab was started in the crystal's magnetic order, and no other was tried at the face.", "The band edges are the crystal's own, and leave out the face's states in the gap.", "The moments are sizes, for each element's outermost atoms, however deep those lie. Each is within a sphere whose radius is about 0.4 of its atom's shortest bond, so a change in that bond at the face changes the value by that alone.", "The cut leaves half of one plane on each side, and a face that ends in a whole plane can have very different values.", "The slab's atoms weren't shaken in DFT, so any distortion that orders the orbitals at the face may have been missed. In our tests with a U on six faces whose ions have a choice of orbitals, shaking lowered two surface energies, by 12 and 23%.", "The slab is bare and stoichiometric. A learned potential (PET-OMat) chose its cut and starting positions, from which r²SCAN relaxed it, with its middle held. A reconstruction may have been missed.", "The remaining notes are on the crystal's structure and ground state.", "r²SCAN can choose the wrong magnetic order, or give one to a crystal that really has none."], "caution": "Some of these results are doubtful; see the notes after them.", "values": {"surface_energy_J_per_m2": 0.66, "ionisation_energy_eV": 6.73, "electron_affinity_eV": 4.87, "ionisation_energy_hse06_eV": 7.8, "electron_affinity_hse06_eV": 3.69, "gap_at_face_eV": 1.28, "empty_surface_states_below_conduction_bottom_eV": 0.58, "tensile_surface_stress_averaged_over_directions_N_per_m": 0.7, "outer_atoms_move_out_from_slab_middle_A": {"Cu": -0.92}, "moment_within_spheres_of_topmost_atoms_μB": {"Cu": 0.65}, "their_moment_within_spheres_in_the_crystal_μB": {"Cu": 0.7}}, "structure": {"cell": {"a": 4.784, "b": 5.618, "c": 6.752, "alpha": 74.44, "beta": 86.59, "gamma": 70.13}, "sites": [["Cu", "1a", 0, 0, 0], ["Cd", "2i", 0.2964, 0.2813, 0.3096], ["P", "2i", 0.3726, 0.3171, 0.787], ["O", "2i", 0.204, 0.6028, 0.6767], ["O", "2i", 0.2301, 0.2236, 0.9929], ["O", "2i", 0.3091, 0.6941, 0.1621], ["O", "2i", 0.3801, 0.1333, 0.6519]], "relaxed_in": "r²SCAN", "starting_structure": "a measured one from the Crystallography Open Database", "slab": {"atoms": 130, "thickness_A": 22.5, "surface_cell": {"a": 7.54, "b": 9.88, "gamma": 100.9}}}, "ground_state": {"method": "r²SCAN", "program": "dft", "energy_above_hull_meV_per_atom": 0, "magnetic_order": "antiferromagnetic"}, "notes_on_the_results": {"notes": ["Relaxing moves Cu atoms by up to 1.2 Å, so the values are of a face that has rearranged, and may no longer end as it was cut.", "The cut breaks 5.5 Cd–O (2.26 Å) and 5.5 Cu–O (1.92 to 1.95 Å) bonds per nm², for the two new faces together.", "The remaining notes are on the crystal's structure and ground state.", "Without a U, the gap in r²SCAN of a compound with moments on an open d shell can be several times too narrow."]}, "run_times": {"this_property": ["The learned potential PET-OMat, first guess at the structure, which DFT may not use (26 atoms): 12 s on 4 vCPUs (Intel Xeon).", "The learned potential PET-OMat, screening and relaxations of candidate slabs, 4 runs: from 89 s (at most 96 atoms, 1 face) to 11 min (at most 200 atoms, 6 faces) on 16 vCPUs (AMD EPYC), summing to 24 min.", "r²SCAN relaxation in a fixed cell, 6 runs (spin-polarised, cell with vacuum): from 62 s (52 atoms, 8 k-points, 7 steps) to 3.9 min (130 atoms, 6 k-points, 7 steps) on 16 vCPUs (AMD EPYC), summing to 11 min.", "r²SCAN single point, 12 runs (spin-polarised): from 10 s (26 atoms, 40 k-points) to 3.5 min (130 atoms, 9 k-points, cell with vacuum) on 16 vCPUs (AMD EPYC), summing to 11 min.", "r²SCAN single point with band energies, 4 runs (spin-polarised): from 7 s (26 atoms, 30 k-points, bands at 1 k-point) to 8.1 min (130 atoms, 9 k-points, bands at 17 k-points, cell with vacuum) on 16 vCPUs (AMD EPYC), summing to 14 min.", "HSE06 single point with band energies (26 atoms, 30 k-points, bands at 5 k-points, spin-polarised): 69 s on 16 vCPUs (AMD EPYC).", "HSE06 single point, 3 runs (spin-polarised, cell with vacuum): from 2.1 min (52 atoms, 6 k-points) to 5.4 min (78 atoms, 4 k-points) on 16 vCPUs (AMD EPYC), summing to 11 min.", "Together these used 19 vCPU-hours.", "These runs were for 3 cuts of its faces together."]}}